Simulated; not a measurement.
{"material": "amorphous SiO₂/largely crystalline HfO₂ with an oxide layer of 75% Mg and 25% Ba", "family": "dipole layers between amorphous silica and largely crystalline hafnia", "design": {"dopant": "Mg", "codopant": "Ba", "share": 25}, "added_cations_1e14_per_cm2": {"Ba": 1.81, "Mg": 5.44}, "method": "Learned potentials made this structure. NEP89 quenched the two films, and PET-MAD relaxed them, and then, with every mass set to 25 u, melted the middle of the stack at 5000 K, held it at 3200 K for 4.5 ps, cooled it to 1400 K in 9 ps and then to 100 K, and relaxed it. r²SCAN at 500 eV (PAW, Γ point, dipole correction) then relaxed it for up to 12 steps, towards 0.12 eV/Å. Atoms tagged 0 stayed where the potentials put them, and those tagged 2 moved as one body. The undoped stacks' and crystalline oxides' values were calculated beforehand in the DFT code, with the same PAW files. A threshold shift is the vacuum step of a blank, which is the same stack with a layer of HfO₂, less this stack's.", "check_against_measurements": "This method missed its check: for six elements, differences between mean shifts were 0.32 V off, where 0.25 was allowed and predicting no change gives 0.44. That supports a large change's direction, and not its size. The other quantities are unchecked. No measured shift was compared for Ba.", "limits": "There is no silicon channel, gate metal or fixed charge, and the layer was put at the interface by hand. The potentials have no explicit long-range electrostatics. PET-MAD's energies favour large dipoles more than r²SCAN's do, so it probably exaggerates differences between layers. The slab's free faces can set its gap. The melt's height is fixed by an assumed volume for each oxide, which the added thickness mostly repeats.", "note": "This is one small glass. Its step scatters from glass to glass by 0.6 to 1.2 V, depending on the layer, so only the mean of many is a prediction. A state's shares are as the DFT code divides it among the atoms, and another division would give other shares.", "zero_of_the_shifts": "The blank only adds HfO₂ to HfO₂, which should shift nothing, yet its vacuum step lies 0.26 ± 0.05 V from that of the stack with no layer, for an unknown cause. So the zero of these shifts is unsure by about that much, and those from the blank were mostly more negative than the measured ones.", "threshold_shift_of_all_cells_V": {"mean": -0.705, "standard_error": 0.079, "cells": 128, "mean_from_the_stack_with_no_layer": -0.441}, "r2SCAN": {"vacuum_step_hafnia_less_silica_eV": -0.625, "slab_gap_eV": 4.264, "highest_filled_state_shares": {"O": 0.95, "Si": 0.0, "Hf": 0.05, "Mg": 0.0, "Ba": 0.0}, "lowest_empty_state_shares": {"O": 0.62, "Si": 0.1, "Hf": 0.12, "Mg": 0.1, "Ba": 0.06}, "threshold_shift_V": -1.019, "largest_force_left_eV_per_angstrom": 0.114, "dopants": {"Ba": {"effective_coordination_number": 5.59, "oxygen_bond_angstrom": 2.74, "share_of_its_oxygens_on_Si": 0.38, "share_of_its_oxygens_on_Hf": 0.62}, "Mg": {"effective_coordination_number": 4.15, "oxygen_bond_angstrom": 2.013, "share_of_its_oxygens_on_Si": 0.71, "share_of_its_oxygens_on_Hf": 0.38}}, "Si_O_Si_bridges": 42, "oxygens_on_one_Si": 12, "O_O_bonds": 0}, "structure_from_the_learned_potentials": {"cell_angstrom": [10.5, 10.5, 28.0], "elements": "O Si Si O O Si Si O O Si O O Si O O O O O Si O O O O O O O O O Si O O Si O O O Si Si O O O Si O O O Si O O Si O O Si Si Si O Si O O O O Si O O Si Si Si O Si Si O O O O O O Hf O Hf Hf O O O O Hf Hf O Hf O O O O O O Hf Hf O O Hf Hf O O Hf O O Hf Hf O O O O Hf Hf O O Hf O O Hf O O O O O Hf O O Hf O Hf O Hf O O O O Hf O O O Hf O O O O Hf Mg O O Ba O Mg O O O Mg Ba Mg Mg O Mg O", "tags": "0111010000010110100011110101010100000000111101111010001110010101110110011122112221212211122212112211221222211112112111221212121112222212112211211111111111111111", "positions_angstrom": [[0.079, 10.281, 7.549], [7.027, 5.184, 13.942], [7.172, 5.497, 10.884], [0.999, 3.589, 9.729], [1.404, 2.57, 7.345], [6.784, 2.993, 9.038], [5.028, 10.358, 6.913], [2.867, 2.865, 5.235], [10.083, 4.404, 7.568], [9.795, 4.608, 5.957], [2.537, 8.238, 8.317], [7.685, 1.885, 9.825], [1.362, 2.436, 5.723], [9.244, 8.312, 11.482], [4.06, 2.8, 11.921], [9.0, 10.304, 5.39], [7.654, 6.862, 10.153], [5.268, 10.115, 8.492], [1.043, 3.939, 8.145], [8.203, 4.44, 5.606], [8.577, 9.191, 9.058], [5.626, 5.723, 11.28], [1.197, 2.013, 12.078], [0.968, 7.081, 10.363], [4.459, 1.349, 6.609], [9.451, 3.026, 11.364], [0.972, 0.906, 5.333], [6.749, 9.306, 10.81], [0.024, 10.211, 5.911], [0.936, 4.656, 12.091], [4.045, 9.175, 6.38], [5.116, 1.866, 11.175], [6.815, 3.069, 7.389], [0.403, 8.743, 5.39], [2.076, 5.134, 7.75], [9.358, 0.05, 8.601], [3.682, 5.298, 7.972], [0.218, 3.483, 5.196], [10.279, 6.094, 5.507], [7.656, 1.917, 5.27], [4.279, 6.57, 10.793], [8.595, 1.894, 14.237], [7.836, 5.062, 12.355], [3.47, 6.442, 12.158], [0.621, 7.326, 6.13], [3.843, 5.615, 9.548], [6.426, 1.656, 12.142], [5.242, 9.574, 10.045], [8.926, 0.507, 11.915], [2.228, 7.192, 5.92], [0.371, 8.41, 11.206], [4.264, 2.882, 6.081], [7.805, 0.562, 6.135], [8.265, 0.832, 7.68], [8.977, 1.594, 10.73], [5.355, 2.568, 9.689], [7.292, 4.392, 9.714], [6.435, 10.212, 6.131], [4.238, 3.925, 7.338], [1.312, 4.863, 13.673], [4.31, 6.599, 7.218], [1.042, 9.088, 12.477], [3.308, 7.849, 6.928], [0.616, 3.311, 11.284], [1.086, 7.974, 8.953], [10.026, 1.079, 9.642], [7.058, 3.302, 5.818], [8.078, 8.395, 10.36], [4.563, 8.111, 10.276], [5.545, 3.432, 5.201], [0.199, 7.421, 7.715], [0.984, 6.37, 14.145], [1.742, 7.785, 18.822], [5.224, 6.612, 16.483], [4.165, 4.068, 21.278], [0.283, 4.071, 22.752], [5.161, 9.546, 18.336], [6.462, 7.943, 15.369], [5.58, 5.823, 20.795], [3.051, 5.818, 20.99], [2.725, 0.567, 22.8], [6.825, 8.663, 17.331], [6.828, 2.317, 22.378], [0.815, 6.084, 18.672], [8.302, 5.818, 20.99], [6.829, 9.316, 22.378], [2.217, 5.737, 17.155], [0.15, 4.051, 14.508], [3.604, 1.07, 14.559], [7.974, 7.566, 22.802], [5.534, 4.071, 22.75], [5.578, 2.321, 20.792], [2.777, 3.954, 17.511], [1.58, 9.315, 22.38], [6.364, 0.704, 17.887], [9.414, 3.972, 19.14], [1.579, 5.817, 22.38], [4.166, 7.568, 21.279], [10.076, 9.069, 17.091], [9.697, 7.556, 19.21], [1.579, 2.317, 22.378], [0.284, 0.571, 22.751], [0.926, 0.786, 14.764], [9.417, 4.068, 21.278], [9.416, 7.569, 21.278], [0.283, 7.572, 22.754], [0.329, 2.322, 20.794], [9.351, 2.547, 17.049], [9.734, 0.573, 19.213], [8.652, 7.771, 17.492], [5.446, 6.005, 18.34], [3.052, 9.317, 20.99], [2.759, 4.181, 13.944], [8.376, 4.385, 17.505], [7.975, 0.566, 22.801], [1.495, 3.953, 18.961], [2.717, 0.879, 16.289], [4.341, 4.24, 18.925], [2.724, 7.565, 22.803], [3.051, 2.32, 20.989], [4.653, 7.648, 19.085], [8.301, 9.318, 20.99], [10.208, 2.284, 15.27], [2.725, 4.067, 22.804], [4.048, 2.275, 17.068], [9.415, 0.569, 21.277], [4.225, 0.605, 19.235], [5.419, 2.22, 18.65], [7.435, 6.086, 18.198], [4.164, 0.568, 21.277], [5.533, 0.572, 22.751], [0.33, 5.822, 20.796], [8.302, 2.319, 20.988], [5.533, 7.571, 22.753], [0.599, 9.416, 18.721], [0.33, 9.321, 20.794], [8.378, 7.492, 15.476], [9.874, 5.928, 17.127], [6.83, 5.817, 22.38], [5.58, 9.321, 20.795], [3.928, 9.773, 16.771], [6.596, 3.565, 17.661], [7.975, 4.067, 22.802], [0.235, 2.219, 18.614], [7.156, 10.355, 12.603], [1.56, 0.581, 18.107], [8.098, 4.872, 15.122], [6.126, 1.511, 15.338], [6.387, 9.536, 14.206], [0.294, 0.382, 12.863], [6.236, 6.568, 13.899], [1.452, 2.635, 16.66], [0.59, 9.294, 9.808], [4.368, 4.605, 12.802], [2.827, 8.033, 14.175], [7.791, 2.951, 12.828], [9.782, 6.03, 15.132], [4.616, 0.29, 10.909], [2.789, 2.226, 13.273], [6.059, 3.91, 13.753]]}, "structure_after_r2SCAN": {"cell_angstrom": [10.5, 10.5, 28.0], "elements": "O Si Si O O Si Si O O Si O O Si O O O O O Si O O O O O O O O O Si O O Si O O O Si Si O O O Si O O O Si O O Si O O Si Si Si O Si O O O O Si O O Si Si Si O Si Si O O O O O O Hf O Hf Hf O O O O Hf Hf O Hf O O O O O O Hf Hf O O Hf Hf O O Hf O O Hf Hf O O O O Hf Hf O O Hf O O Hf O O O O O Hf O O Hf O Hf O Hf O O O O Hf O O O Hf O O O O Hf Mg O O Ba O Mg O O O Mg Ba Mg Mg O Mg O", "tags": "0111010000010110100011110101010100000000111101111010001110010101110110011122112221212211122212112211221222211112112111221212121112222212112211211111111111111111", "positions_angstrom": [[0.079, 10.281, 7.549], [6.814, 5.615, 13.754], [7.039, 5.663, 10.77], [0.967, 3.602, 9.696], [1.404, 2.57, 7.345], [6.675, 3.073, 9.017], [5.028, 10.358, 6.913], [2.867, 2.865, 5.235], [10.083, 4.404, 7.568], [9.795, 4.608, 5.957], [2.537, 8.238, 8.317], [7.53, 1.93, 9.78], [1.362, 2.436, 5.723], [9.186, 8.429, 11.458], [3.834, 3.03, 11.802], [9.0, 10.304, 5.39], [7.561, 7.0, 10.049], [5.268, 10.115, 8.492], [1.043, 3.939, 8.145], [8.203, 4.44, 5.606], [8.521, 9.225, 9.02], [5.516, 5.886, 11.204], [0.938, 2.242, 12.045], [0.979, 7.268, 10.426], [4.459, 1.349, 6.609], [9.255, 3.223, 11.194], [0.972, 0.906, 5.333], [6.688, 9.43, 10.791], [0.024, 10.211, 5.911], [0.717, 4.918, 11.859], [4.045, 9.175, 6.38], [4.925, 2.087, 11.111], [6.815, 3.069, 7.389], [0.403, 8.743, 5.39], [2.076, 5.134, 7.75], [9.358, 0.05, 8.601], [3.682, 5.298, 7.972], [0.218, 3.483, 5.196], [10.279, 6.094, 5.507], [7.656, 1.917, 5.27], [4.15, 6.717, 10.766], [8.385, 2.313, 14.129], [7.713, 5.331, 12.26], [3.333, 6.596, 12.114], [0.621, 7.326, 6.13], [3.767, 5.709, 9.53], [6.247, 2.009, 12.069], [5.173, 9.689, 10.056], [8.76, 0.713, 11.917], [2.228, 7.192, 5.92], [0.325, 8.609, 11.217], [4.264, 2.882, 6.081], [7.805, 0.562, 6.135], [8.265, 0.832, 7.68], [8.845, 1.72, 10.671], [5.208, 2.719, 9.61], [7.166, 4.493, 9.668], [6.435, 10.212, 6.131], [4.238, 3.925, 7.338], [1.024, 5.287, 13.418], [4.31, 6.599, 7.218], [0.913, 9.42, 12.448], [3.308, 7.849, 6.928], [0.408, 3.502, 11.198], [1.063, 8.046, 8.956], [9.917, 1.153, 9.637], [7.058, 3.302, 5.818], [8.012, 8.507, 10.35], [4.463, 8.255, 10.275], [5.545, 3.432, 5.201], [0.199, 7.421, 7.715], [0.713, 6.827, 13.764], [1.4, 8.719, 18.328], [4.803, 7.344, 16.178], [3.849, 5.07, 20.927], [-0.033, 5.073, 22.402], [4.972, 10.457, 18.124], [6.182, 8.467, 15.048], [5.264, 6.825, 20.444], [2.735, 6.82, 20.639], [2.409, 1.568, 22.45], [6.524, 9.555, 16.863], [6.512, 3.319, 22.028], [0.49, 6.996, 18.313], [7.986, 6.82, 20.64], [6.513, 10.318, 22.028], [1.875, 6.624, 16.65], [-0.216, 4.566, 14.216], [3.459, 1.659, 14.442], [7.658, 8.568, 22.451], [5.218, 5.073, 22.399], [5.262, 3.323, 20.442], [2.504, 4.869, 17.127], [1.264, 10.317, 22.029], [6.173, 1.635, 17.703], [9.205, 5.016, 18.811], [1.263, 6.819, 22.03], [3.85, 8.57, 20.929], [9.716, 10.14, 16.706], [9.368, 8.551, 18.83], [1.263, 3.319, 22.028], [-0.032, 1.572, 22.401], [0.786, 1.417, 14.723], [9.101, 5.07, 20.928], [9.1, 8.571, 20.928], [-0.033, 8.574, 22.404], [0.013, 3.324, 20.444], [9.06, 3.455, 16.816], [9.424, 1.565, 18.874], [8.396, 8.73, 17.054], [5.209, 6.858, 18.085], [2.736, 10.319, 20.64], [2.431, 4.564, 13.823], [8.102, 5.311, 17.184], [7.659, 1.568, 22.45], [1.251, 4.973, 18.606], [2.504, 1.689, 16.133], [3.991, 5.197, 18.618], [2.408, 8.566, 22.452], [2.735, 3.321, 20.638], [4.415, 8.557, 18.754], [7.985, 10.32, 20.639], [9.946, 2.87, 15.128], [2.409, 5.069, 22.453], [3.819, 3.216, 16.736], [9.099, 1.57, 20.926], [3.948, 1.564, 18.894], [5.145, 3.164, 18.329], [7.165, 7.079, 17.774], [3.848, 1.57, 20.927], [5.217, 1.574, 22.4], [0.014, 6.824, 20.445], [7.986, 3.321, 20.638], [5.217, 8.573, 22.403], [0.244, 10.364, 18.384], [0.014, 10.323, 20.444], [8.161, 8.262, 15.069], [9.612, 6.867, 16.767], [6.514, 6.819, 22.029], [5.264, 10.323, 20.445], [3.663, 10.593, 16.644], [6.303, 4.647, 17.555], [7.659, 5.069, 22.452], [-0.022, 3.191, 18.327], [6.919, 10.674, 12.427], [1.297, 1.492, 17.919], [7.874, 5.531, 14.979], [5.9, 1.873, 15.126], [5.901, 9.98, 13.896], [0.1, 0.644, 12.941], [6.074, 7.016, 13.639], [1.172, 3.478, 16.444], [0.499, 9.4, 9.737], [4.13, 4.841, 12.748], [2.604, 8.25, 14.623], [7.614, 3.298, 12.683], [9.508, 6.744, 14.767], [4.572, 0.457, 10.877], [2.5, 2.586, 13.144], [5.865, 4.321, 13.685]]}, "run_times": ["melt and quench of 2 cells with the learned potential PET-MAD, 64 runs (160 atoms): 1,922 to 4,741 s each on 4 vCPUs (AMD EPYC, Intel Xeon).", "r²SCAN relaxation, 128 runs (160 atoms): 96 to 1,049 s each on 16 vCPUs (AMD EPYC, Intel Xeon).", "HSE06 single point, 4 runs (160 atoms): 416 to 700 s each on 16 vCPUs (AMD EPYC, Intel Xeon)."]}